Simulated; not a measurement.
{"material": "amorphous Sc₀.₉Hf₀.₁O₁.₅₅ on Si", "family": "amorphous insulators on silicon, germanium and other cubic channels", "design": {"channel": "Si", "host": "Sc", "guest": "Hf", "share": 0.1, "nitrogen": 0}, "what": "one periodic stack of amorphous Sc₀.₉Hf₀.₁O₁.₅₅ and Si(001), with two interfaces", "formula": "Hf5Sc42O89Si88", "method": "A stack is periodic, with two abrupt interfaces on Si(001), and has no native oxide, interlayer, hydrogen or fixed charge. The insulator has just enough extra anions to take the electrons of the faces' cut bonds. The insulator was melted and quenched between the faces by the learned potential PET-MAD, with every mass set to 25 u, under restraints that keep the channel whole, its back bonds free of anions, the anions apart and the film unpolarised. Then r²SCAN relaxed it for up to about eight steps at one k-point, with the channel's inner planes held, and lined up the two sides by the potentials at their atoms. The insulator's edges are medians over 6 cells of the glass alone, which PET-MAD quenched and r²SCAN relaxed. They are from PBE0 with 1/ε∞ of exact exchange, in one snapshot of PET-MAD's zero-point and 300 K vibrations. The channel's edges are HSE06's at r²SCAN's lattice, with the valence edge raised as spin–orbit coupling raises r²SCAN's. The code is our DFT code, but for the channel's lattice and spin–orbit shift and the glass's ε∞, which are VASP's.", "check_against_measurements": {"summary": "This method failed its check, against internal photoemission from one group on 12 channels and photoemission from seven groups on silicon. Between channels, a change in the insulator's conduction edge over the channel's valence edge was 0.68 eV off (root mean square), where 0.5 was allowed and predicting no change gives 0.70. A change of insulator was 0.69 eV off for electrons, against 0.64, and 0.87 for holes, against 0.92. Without silica, both were about twice as far off as predicting no change. Against internal photoemission, the conduction edges of insulators other than silica lay 0.5 eV too low on silicon, on average, and 0.5 eV too high on germanium. Barriers for holes were 0.7 eV too high on average, and Al₂O₃'s and HfO₂'s on silicon 0.9 to 2.3 eV too high. Nine of the alloy channels weren't compared, SiGe among them. The channel's gap, which the barrier for electrons subtracts, is unchecked, as are the density, the permittivity and the bonds.", "properties": {}}, "caveats": ["The potential feels no long-range field, and it sets where the ions near the interface end up, and so the interface's dipole. Melting eight pairs again in r²SCAN moved their mean barriers by up to 0.7 eV, and the standard errors leave that out.", "A stack has a gap if r²SCAN gives it over 0.3 eV at its one k-point. The others are averaged in, and the mean is unsound if they are the majority.", "By our own rule, a cell is partly crystallised if its cations' strongest Bragg peak is over half a perfect crystal's. Glassy ones have 0.15 to 0.4 of it, and some lie between.", "The hybrid's gaps of these glasses can miss those of real films by about 2 eV either way. Silica's is 9.9 eV against a measured 8.9 (Afanas'ev and Stesmans, 2000)."], "against_photoemission": "This very pair wasn't compared. In the check's Sc₂O₃ on Si, the insulator's conduction edge over the channel's valence edge is 0.33 eV below one group's measured value, and the barrier for holes is 0.51 eV above what follows from that group's gap of the insulator. This design may miss by another amount.", "this_stack": {"electron_barrier_ev": 1.391, "hole_barrier_ev": 3.34, "r2scan_gap_at_one_k_point_ev": 1.127}, "mean_of_all_stacks": {"electron_barrier_ev": 1.532, "hole_barrier_ev": 3.198, "percent_with_a_gap": 100.0}, "partly_crystallised": false, "strongest_bragg_peak_of_the_cations": 0.394, "mean_atom_of_the_channel_faces": {"bonds_to_insulator_anions": 2.0, "bonds_to_insulator_cations": 0.0, "bonds_along_the_face": 0.0, "share_with_under_four_bonds": 0.0}, "largest_force_left_ev_angstrom": 0.231, "quench_ps": 14.1, "structure_from_learned_potential": {"lattice_angstrom": [[10.88, 0.0, 0.0], [0.0, 10.88, 0.0], [0.0, 0.0, 30.836]], "sites_fractional": [["Si", 0.9755, 0.971, 0.4505], ["Si", 0.2634, 0.263, 0.4401], ["Si", 0.9784, 0.4713, 0.4431], ["Si", 0.2778, 0.764, 0.4454], ["Si", 0.4799, 0.9745, 0.4389], ["Si", 0.7607, 0.2725, 0.4446], ["Si", 0.4743, 0.4693, 0.4452], ["Si", 0.7649, 0.7706, 0.4379], ["Si", 0.1213, 0.3713, 0.3969], ["Si", 0.3749, 0.1233, 0.3971], ["Si", 0.1241, 0.8704, 0.4034], ["Si", 0.3783, 0.6215, 0.3999], ["Si", 0.6218, 0.3748, 0.3982], ["Si", 0.8738, 0.1212, 0.4039], ["Si", 0.6252, 0.876, 0.3943], ["Si", 0.8799, 0.6242, 0.3988], ["Si", 0.9965, 0.2442, 0.3546], ["Si", 0.2447, 0.998, 0.355], ["Si", 0.0034, 0.7497, 0.3546], ["Si", 0.2486, 0.5008, 0.3542], ["Si", 0.5009, 0.2482, 0.3531], ["Si", 0.7518, 0.0047, 0.3538], ["Si", 0.4998, 0.7456, 0.3531], ["Si", 0.749, 0.5024, 0.3543], ["Si", 0.125, 0.125, 0.3087], ["Si", 0.375, 0.375, 0.3087], ["Si", 0.125, 0.625, 0.3087], ["Si", 0.375, 0.875, 0.3087], ["Si", 0.625, 0.125, 0.3087], ["Si", 0.875, 0.375, 0.3087], ["Si", 0.625, 0.625, 0.3087], ["Si", 0.875, 0.875, 0.3087], ["Si", 0.0, 0.0, 0.2646], ["Si", 0.25, 0.25, 0.2646], ["Si", 0.0, 0.5, 0.2646], ["Si", 0.25, 0.75, 0.2646], ["Si", 0.5, 0.0, 0.2646], ["Si", 0.75, 0.25, 0.2646], ["Si", 0.5, 0.5, 0.2646], ["Si", 0.75, 0.75, 0.2646], ["Si", 0.125, 0.375, 0.2205], ["Si", 0.375, 0.125, 0.2205], ["Si", 0.125, 0.875, 0.2205], ["Si", 0.375, 0.625, 0.2205], ["Si", 0.625, 0.375, 0.2205], ["Si", 0.875, 0.125, 0.2205], ["Si", 0.625, 0.875, 0.2205], ["Si", 0.875, 0.625, 0.2205], ["Si", 0.0, 0.25, 0.1764], ["Si", 0.25, 0.0, 0.1764], ["Si", 0.0, 0.75, 0.1764], ["Si", 0.25, 0.5, 0.1764], ["Si", 0.5, 0.25, 0.1764], ["Si", 0.75, 0.0, 0.1764], ["Si", 0.5, 0.75, 0.1764], ["Si", 0.75, 0.5, 0.1764], ["Si", 0.125, 0.125, 0.1323], ["Si", 0.375, 0.375, 0.1323], ["Si", 0.125, 0.625, 0.1323], ["Si", 0.375, 0.875, 0.1323], ["Si", 0.625, 0.125, 0.1323], ["Si", 0.875, 0.375, 0.1323], ["Si", 0.625, 0.625, 0.1323], ["Si", 0.875, 0.875, 0.1323], ["Si", 0.0002, 0.0004, 0.0873], ["Si", 0.2509, 0.2498, 0.087], ["Si", 0.0004, 0.5006, 0.0886], ["Si", 0.2554, 0.7481, 0.0882], ["Si", 0.5009, 0.0001, 0.0882], ["Si", 0.7498, 0.2494, 0.0888], ["Si", 0.5009, 0.5011, 0.0865], ["Si", 0.7495, 0.7514, 0.0862], ["Si", 0.1261, 0.3774, 0.0442], ["Si", 0.3788, 0.125, 0.0428], ["Si", 0.1342, 0.8779, 0.0451], ["Si", 0.3817, 0.6293, 0.0412], ["Si", 0.6315, 0.3772, 0.0435], ["Si", 0.8736, 0.1266, 0.044], ["Si", 0.6265, 0.8821, 0.0422], ["Si", 0.8759, 0.6224, 0.0431], ["Si", 0.986, 0.2649, 0.0013], ["Si", 0.2783, 0.9783, 0.9984], ["Si", 0.025, 0.7341, 0.0046], ["Si", 0.2346, 0.519, 0.0002], ["Si", 0.5212, 0.237, 0.0007], ["Si", 0.7332, 0.0256, 0.997], ["Si", 0.4922, 0.7732, 0.9962], ["Si", 0.7791, 0.4731, 0.9975], ["Sc", 0.5735, 0.1593, 0.9115], ["Sc", 0.7414, 0.6782, 0.6971], ["O", 0.9315, 0.3166, 0.7287], ["O", 0.7936, 0.0976, 0.5534], ["O", 0.5252, 0.7506, 0.7008], ["O", 0.4135, 0.4537, 0.6242], ["Hf", 0.8734, 0.9602, 0.6668], ["Sc", 0.7804, 0.1939, 0.7248], ["O", 0.9899, 0.7923, 0.7957], ["O", 0.5581, 0.7358, 0.9519], ["O", 0.6829, 0.3108, 0.6016], ["O", 0.3843, 0.3959, 0.7235], ["O", 0.7425, 0.5039, 0.5504], ["O", 0.5285, 0.495, 0.4934], ["Sc", 0.05, 0.6693, 0.7477], ["O", 0.2966, 0.4827, 0.8493], ["Sc", 0.868, 0.9241, 0.5435], ["Sc", 0.0786, 0.9445, 0.8316], ["O", 0.7247, 0.5194, 0.953], ["O", 0.4275, 0.2003, 0.7787], ["O", 0.8827, 0.3676, 0.9874], ["Sc", 0.9367, 0.6608, 0.8462], ["Sc", 0.3554, 0.3079, 0.5895], ["O", 0.3231, 0.6387, 0.6701], ["O", 0.5158, 0.9877, 0.8997], ["O", 0.6902, 0.4758, 0.7546], ["O", 0.7089, 0.7723, 0.7584], ["O", 0.493, 0.5291, 0.8955], ["O", 0.2453, 0.108, 0.5855], ["O", 0.5423, 0.0248, 0.483], ["O", 0.4986, 0.2445, 0.5501], ["O", 0.2414, 0.0185, 0.9488], ["O", 0.0253, 0.5433, 0.7987], ["O", 0.7862, 0.9745, 0.9522], ["Sc", 0.8929, 0.8863, 0.9088], ["O", 0.8009, 0.9384, 0.8369], ["Sc", 0.9564, 0.4665, 0.6865], ["O", 0.9382, 0.9012, 0.6073], ["O", 0.6118, 0.2548, 0.7024], ["O", 0.4694, 0.2802, 0.9531], ["Sc", 0.6191, 0.3793, 0.5306], ["O", 0.4267, 0.8282, 0.6248], ["Sc", 0.169, 0.1529, 0.6528], ["O", 0.8693, 0.3724, 0.4562], ["Sc", 0.363, 0.3862, 0.7912], ["O", 0.7895, 0.5512, 0.8288], ["O", 0.1763, 0.338, 0.6392], ["O", 0.9681, 0.2986, 0.8215], ["Sc", 0.8649, 0.4364, 0.7848], ["O", 0.8592, 0.8742, 0.4632], ["O", 0.0474, 0.8075, 0.8767], ["O", 0.6839, 0.8861, 0.5486], ["O", 0.5259, 0.0274, 0.6784], ["O", 0.9575, 0.8546, 0.7124], ["Sc", 0.4816, 0.6232, 0.6366], ["O", 0.1951, 0.786, 0.7282], ["O", 0.6906, 0.2443, 0.4917], ["Sc", 0.5907, 0.9137, 0.7276], ["Sc", 0.5654, 0.4277, 0.7145], ["Sc", 0.4114, 0.6408, 0.8516], ["O", 0.0434, 0.5112, 0.4877], ["O", 0.0453, 0.5537, 0.885], ["Sc", 0.7072, 0.6837, 0.5353], ["O", 0.2296, 0.395, 0.552], ["O", 0.7632, 0.01, 0.7267], ["Sc", 0.8647, 0.1406, 0.8354], ["Sc", 0.3639, 0.9961, 0.8025], ["O", 0.3606, 0.3717, 0.4545], ["Sc", 0.1363, 0.1384, 0.9096], ["Sc", 0.6105, 0.8591, 0.6097], ["Sc", 0.1788, 0.5603, 0.5237], ["O", 0.1142, 0.5294, 0.7031], ["O", 0.5492, 0.0397, 0.5936], ["Hf", 0.6159, 0.093, 0.5346], ["O", 0.9917, 0.0579, 0.8772], ["Sc", 0.5873, 0.1874, 0.815], ["O", 0.9086, 0.387, 0.6266], ["Sc", 0.2728, 0.4649, 0.6773], ["Sc", 0.8474, 0.2198, 0.5995], ["Sc", 0.1243, 0.9599, 0.7228], ["Sc", 0.0745, 0.221, 0.7647], ["Sc", 0.6458, 0.6179, 0.7958], ["O", 0.881, 0.7367, 0.547], ["O", 0.8643, 0.6181, 0.6444], ["O", 0.7815, 0.1255, 0.6512], ["O", 0.6858, 0.6999, 0.4736], ["Sc", 0.7465, 0.4904, 0.6139], ["O", 0.6266, 0.1335, 0.9814], ["O", 0.6139, 0.676, 0.5942], ["O", 0.2429, 0.7013, 0.491], ["O", 0.3763, 0.875, 0.4549], ["Sc", 0.8512, 0.8996, 0.7735], ["O", 0.7263, 0.8412, 0.6614], ["Hf", 0.3479, 0.8113, 0.692], ["O", 0.4018, 0.9455, 0.7404], ["O", 0.7019, 0.1559, 0.8684], ["Sc", 0.5939, 0.1745, 0.6425], ["O", 0.9635, 0.0627, 0.7828], ["O", 0.634, 0.5371, 0.6675], ["O", 0.014, 0.0045, 0.5018], ["O", 0.5921, 0.7141, 0.85], ["O", 0.9954, 0.7928, 0.9576], ["O", 0.8856, 0.5873, 0.7288], ["O", 0.2948, 0.7296, 0.9033], ["O", 0.4772, 0.2626, 0.8662], ["Sc", 0.9656, 0.7098, 0.6011], ["O", 0.3814, 0.8734, 0.9808], ["Sc", 0.6186, 0.8988, 0.8501], ["Sc", 0.1129, 0.4166, 0.8443], ["O", 0.0162, 0.2282, 0.5705], ["Sc", 0.654, 0.6327, 0.9104], ["O", 0.2055, 0.294, 0.8891], ["O", 0.392, 0.1951, 0.6461], ["O", 0.1295, 0.628, 0.9869], ["O", 0.2828, 0.4699, 0.9543], ["O", 0.2034, 0.1971, 0.4819], ["Sc", 0.4, 0.1479, 0.7148], ["Hf", 0.3714, 0.3889, 0.9031], ["Hf", 0.3474, 0.9052, 0.9017], ["O", 0.4031, 0.8492, 0.84], ["O", 0.1917, 0.3352, 0.7898], ["O", 0.0472, 0.1961, 0.9614], ["O", 0.2108, 0.1683, 0.7167], ["O", 0.7451, 0.2323, 0.7864], ["O", 0.0185, 0.076, 0.6776], ["O", 0.5686, 0.0052, 0.7998], ["O", 0.4719, 0.5483, 0.7953], ["Sc", 0.1223, 0.6835, 0.918], ["O", 0.1884, 0.0026, 0.7823], ["O", 0.2405, 0.0128, 0.865], ["Sc", 0.0753, 0.3964, 0.5898], ["Sc", 0.3777, 0.0112, 0.6199], ["Sc", 0.1294, 0.1322, 0.5335], ["O", 0.0889, 0.5866, 0.581], ["O", 0.2522, 0.9685, 0.6676], ["O", 0.8072, 0.7356, 0.8936]]}, "structure_after_r2scan": {"lattice_angstrom": [[10.88, 0.0, 0.0], [0.0, 10.88, 0.0], [0.0, 0.0, 30.836]], "sites_fractional": [["Si", 0.9721, 0.9646, 0.4475], ["Si", 0.2663, 0.2669, 0.44], ["Si", 0.9737, 0.472, 0.4409], ["Si", 0.2778, 0.7649, 0.4452], ["Si", 0.4782, 0.9767, 0.4392], ["Si", 0.7595, 0.2708, 0.4446], ["Si", 0.4775, 0.4719, 0.4458], ["Si", 0.7603, 0.7688, 0.4345], ["Si", 0.1213, 0.3717, 0.3971], ["Si", 0.3741, 0.1246, 0.3973], ["Si", 0.1239, 0.8679, 0.4025], ["Si", 0.3789, 0.6219, 0.4005], ["Si", 0.6204, 0.373, 0.3986], ["Si", 0.8727, 0.1207, 0.4038], ["Si", 0.6218, 0.8796, 0.3935], ["Si", 0.8769, 0.6232, 0.397], ["Si", 0.9967, 0.2441, 0.3544], ["Si", 0.2448, 0.9978, 0.3548], ["Si", 0.0026, 0.7484, 0.3536], ["Si", 0.2491, 0.5007, 0.3543], ["Si", 0.4999, 0.2475, 0.3528], ["Si", 0.7515, 0.005, 0.3531], ["Si", 0.4987, 0.7457, 0.3528], ["Si", 0.7468, 0.4996, 0.3536], ["Si", 0.125, 0.125, 0.3087], ["Si", 0.375, 0.375, 0.3087], ["Si", 0.125, 0.625, 0.3087], ["Si", 0.375, 0.875, 0.3087], ["Si", 0.625, 0.125, 0.3087], ["Si", 0.875, 0.375, 0.3087], ["Si", 0.625, 0.625, 0.3087], ["Si", 0.875, 0.875, 0.3087], ["Si", 0.0, 0.0, 0.2646], ["Si", 0.25, 0.25, 0.2646], ["Si", 0.0, 0.5, 0.2646], ["Si", 0.25, 0.75, 0.2646], ["Si", 0.5, 0.0, 0.2646], ["Si", 0.75, 0.25, 0.2646], ["Si", 0.5, 0.5, 0.2646], ["Si", 0.75, 0.75, 0.2646], ["Si", 0.125, 0.375, 0.2205], ["Si", 0.375, 0.125, 0.2205], ["Si", 0.125, 0.875, 0.2205], ["Si", 0.375, 0.625, 0.2205], ["Si", 0.625, 0.375, 0.2205], ["Si", 0.875, 0.125, 0.2205], ["Si", 0.625, 0.875, 0.2205], ["Si", 0.875, 0.625, 0.2205], ["Si", 0.0, 0.25, 0.1764], ["Si", 0.25, 0.0, 0.1764], ["Si", 0.0, 0.75, 0.1764], ["Si", 0.25, 0.5, 0.1764], ["Si", 0.5, 0.25, 0.1764], ["Si", 0.75, 0.0, 0.1764], ["Si", 0.5, 0.75, 0.1764], ["Si", 0.75, 0.5, 0.1764], ["Si", 0.125, 0.125, 0.1323], ["Si", 0.375, 0.375, 0.1323], ["Si", 0.125, 0.625, 0.1323], ["Si", 0.375, 0.875, 0.1323], ["Si", 0.625, 0.125, 0.1323], ["Si", 0.875, 0.375, 0.1323], ["Si", 0.625, 0.625, 0.1323], ["Si", 0.875, 0.875, 0.1323], ["Si", 0.9997, 0.0009, 0.0869], ["Si", 0.2501, 0.2501, 0.087], ["Si", 0.0008, 0.5, 0.0885], ["Si", 0.2549, 0.7482, 0.0877], ["Si", 0.5009, 0.9997, 0.0876], ["Si", 0.7485, 0.2506, 0.088], ["Si", 0.5011, 0.501, 0.086], ["Si", 0.7495, 0.7511, 0.0862], ["Si", 0.1261, 0.3773, 0.0434], ["Si", 0.3756, 0.1242, 0.0421], ["Si", 0.1319, 0.8768, 0.0437], ["Si", 0.3809, 0.6287, 0.04], ["Si", 0.6299, 0.3781, 0.0413], ["Si", 0.8736, 0.1281, 0.0431], ["Si", 0.6273, 0.8808, 0.0411], ["Si", 0.8741, 0.6208, 0.0429], ["Si", 0.9852, 0.2678, 0.0005], ["Si", 0.2774, 0.976, 0.9975], ["Si", 0.0226, 0.7304, 0.0043], ["Si", 0.2342, 0.518, 0.9991], ["Si", 0.5177, 0.2352, 0.9998], ["Si", 0.732, 0.0273, 0.9968], ["Si", 0.4915, 0.7732, 0.9955], ["Si", 0.7798, 0.4749, 0.9956], ["Sc", 0.5723, 0.1536, 0.9106], ["Sc", 0.7436, 0.6707, 0.6983], ["O", 0.9193, 0.3201, 0.7255], ["O", 0.7996, 0.0823, 0.549], ["O", 0.5291, 0.7553, 0.7246], ["O", 0.4019, 0.4391, 0.6183], ["Hf", 0.8653, 0.9533, 0.6655], ["Sc", 0.75, 0.203, 0.7171], ["O", 0.0024, 0.7921, 0.794], ["O", 0.5538, 0.7362, 0.95], ["O", 0.6856, 0.2762, 0.5918], ["O", 0.3853, 0.3572, 0.7189], ["O", 0.7114, 0.4948, 0.5615], ["O", 0.5368, 0.4983, 0.4943], ["Sc", 0.059, 0.6681, 0.7448], ["O", 0.2976, 0.4833, 0.8454], ["Sc", 0.8549, 0.9044, 0.538], ["Sc", 0.0836, 0.9461, 0.8305], ["O", 0.7305, 0.5278, 0.9504], ["O", 0.4145, 0.1863, 0.7829], ["O", 0.8834, 0.37, 0.9842], ["Sc", 0.9357, 0.6681, 0.8416], ["Sc", 0.3376, 0.2934, 0.5841], ["O", 0.3684, 0.6073, 0.6812], ["O", 0.5137, 0.982, 0.8955], ["O", 0.694, 0.5234, 0.741], ["O", 0.7311, 0.7833, 0.7602], ["O", 0.4894, 0.5293, 0.8939], ["O", 0.2387, 0.0995, 0.5816], ["O", 0.539, 0.0315, 0.4831], ["O", 0.4846, 0.2348, 0.5499], ["O", 0.2376, 0.014, 0.9474], ["O", 0.0233, 0.5465, 0.7964], ["O", 0.786, 0.9823, 0.9508], ["Sc", 0.8981, 0.894, 0.9097], ["O", 0.8154, 0.9505, 0.8327], ["Sc", 0.9603, 0.4619, 0.6826], ["O", 0.9136, 0.8802, 0.6039], ["O", 0.6492, 0.332, 0.6796], ["O", 0.4651, 0.2752, 0.9514], ["Sc", 0.6101, 0.3646, 0.532], ["O", 0.4357, 0.8223, 0.6352], ["Sc", 0.1661, 0.1437, 0.6495], ["O", 0.8658, 0.3739, 0.4561], ["Sc", 0.361, 0.3737, 0.7897], ["O", 0.7829, 0.5676, 0.8219], ["O", 0.1747, 0.3274, 0.6343], ["O", 0.9581, 0.308, 0.8175], ["Sc", 0.8611, 0.4533, 0.7786], ["O", 0.8555, 0.869, 0.4609], ["O", 0.0434, 0.8088, 0.8762], ["O", 0.6703, 0.8936, 0.5443], ["O", 0.5709, 0.1092, 0.703], ["O", 0.9664, 0.8538, 0.7098], ["Sc", 0.4644, 0.6109, 0.6242], ["O", 0.2031, 0.7752, 0.7242], ["O", 0.6905, 0.2412, 0.4918], ["Sc", 0.6007, 0.9302, 0.7364], ["Sc", 0.5414, 0.4722, 0.7124], ["Sc", 0.3976, 0.6445, 0.8534], ["O", 0.0358, 0.5179, 0.4855], ["O", 0.0383, 0.5577, 0.8813], ["Sc", 0.6738, 0.6549, 0.5296], ["O", 0.2204, 0.3954, 0.5489], ["O", 0.7808, 0.0139, 0.7259], ["Sc", 0.8676, 0.1433, 0.8344], ["Sc", 0.3617, 0.9876, 0.8011], ["O", 0.3638, 0.3744, 0.4564], ["Sc", 0.138, 0.1411, 0.9091], ["Sc", 0.6114, 0.8508, 0.606], ["Sc", 0.1702, 0.561, 0.5218], ["O", 0.1226, 0.5215, 0.6985], ["O", 0.5445, 0.0296, 0.5979], ["Hf", 0.6181, 0.0824, 0.5366], ["O", 0.9931, 0.0631, 0.8772], ["Sc", 0.5835, 0.1785, 0.8145], ["O", 0.9061, 0.3664, 0.6256], ["Sc", 0.2755, 0.4456, 0.6751], ["Sc", 0.8525, 0.1956, 0.5971], ["Sc", 0.1327, 0.9529, 0.718], ["Sc", 0.0582, 0.2307, 0.761], ["Sc", 0.633, 0.636, 0.7895], ["O", 0.8457, 0.7166, 0.5446], ["O", 0.8511, 0.5935, 0.6444], ["O", 0.7691, 0.1122, 0.6485], ["O", 0.6772, 0.6995, 0.4693], ["Sc", 0.7304, 0.4476, 0.6231], ["O", 0.6225, 0.1314, 0.9803], ["O", 0.5621, 0.6943, 0.5791], ["O", 0.2404, 0.7033, 0.4913], ["O", 0.3757, 0.8762, 0.4556], ["Sc", 0.868, 0.9052, 0.7703], ["O", 0.7143, 0.8346, 0.6616], ["Hf", 0.3683, 0.7956, 0.6974], ["O", 0.4047, 0.9588, 0.7344], ["O", 0.7006, 0.1488, 0.8664], ["Sc", 0.5848, 0.1827, 0.6413], ["O", 0.9787, 0.07, 0.7843], ["O", 0.6124, 0.5692, 0.6597], ["O", 0.0137, 0.9924, 0.4987], ["O", 0.5763, 0.7168, 0.8466], ["O", 0.9864, 0.7849, 0.9566], ["O", 0.902, 0.5884, 0.7255], ["O", 0.2913, 0.7256, 0.9049], ["O", 0.4786, 0.261, 0.8658], ["Sc", 0.9349, 0.6908, 0.5975], ["O", 0.3837, 0.8756, 0.9792], ["Sc", 0.6476, 0.8919, 0.8534], ["Sc", 0.1088, 0.4186, 0.8411], ["O", 0.014, 0.2234, 0.5645], ["Sc", 0.6466, 0.6344, 0.9086], ["O", 0.2041, 0.2975, 0.8858], ["O", 0.3862, 0.1714, 0.6454], ["O", 0.1268, 0.6253, 0.9854], ["O", 0.2805, 0.4677, 0.9526], ["O", 0.2051, 0.1953, 0.4808], ["Sc", 0.3888, 0.1551, 0.7173], ["Hf", 0.3704, 0.386, 0.9019], ["Hf", 0.3446, 0.9036, 0.9003], ["O", 0.3715, 0.8353, 0.8379], ["O", 0.1846, 0.3404, 0.7853], ["O", 0.0493, 0.2003, 0.9603], ["O", 0.1906, 0.1557, 0.7152], ["O", 0.7235, 0.2395, 0.7804], ["O", 0.0118, 0.0674, 0.6642], ["O", 0.5707, 0.9899, 0.801], ["O", 0.4794, 0.5197, 0.7814], ["Sc", 0.1163, 0.681, 0.9175], ["O", 0.194, 0.9727, 0.7795], ["O", 0.2426, 0.0192, 0.8637], ["Sc", 0.0656, 0.3892, 0.5862], ["Sc", 0.3633, 0.9981, 0.6156], ["Sc", 0.1228, 0.121, 0.5287], ["O", 0.0728, 0.5807, 0.5788], ["O", 0.2496, 0.96, 0.6643], ["O", 0.7818, 0.7666, 0.8877]]}, "definitions": "The barrier for holes is the channel's valence edge less the insulator's, and that for electrons is the insulator's conduction edge less the channel's. By our own rule, the glass's valence edge passes over one filled level for every 20 anions, which in oxides usually puts it 0.2 to 0.7 eV under the highest, and with nitrogen can put it further. Its conduction edge passes over up to as many empty levels that are spread over fewer than ten atoms.", "run_times": ["r²SCAN and HSE06 on the channel's crystal in our DFT code (8 atoms): 26 s on 16 vCPUs (Intel Xeon).", "melt, quench and vibrations of the glass with PET-MAD, 6 runs (102 atoms): 848 to 882 s each on 4 vCPUs (Intel Xeon).", "r²SCAN relaxation of the glass in our DFT code, 6 runs (102 atoms): 96 to 300 s each on 16 vCPUs (AMD EPYC, Intel Xeon).", "levels of the glass in our DFT code, once with HSE06 and twice with dielectric-dependent PBE0, 6 runs (102 atoms): 408 to 604 s each on 16 vCPUs (AMD EPYC, Intel Xeon).", "melt and quench of the insulator on the channel with PET-MAD, 10 runs (224 atoms): 501 to 1,150 s each on 16 vCPUs (AMD EPYC, Intel Xeon).", "r²SCAN relaxation of the stack in our DFT code, 10 runs (224 atoms): 119 to 291 s each on 16 vCPUs (AMD EPYC, Intel Xeon)."]}